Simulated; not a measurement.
{"formula": "HfPoSe4", "space_group": "P2/m", "property": "refractive index and optical absorption", "method": {"name": "r²SCAN+rVV10 by independent particles, moved to HSE06's gap, without excitons, local fields, phonons or spin–orbit coupling", "program": "dft", "known_error": "In our test on PbTe, whose gap spin–orbit coupling nearly closes, this method falsely made it a solar cell of 28% efficiency."}, "notes": ["Local fields would lower the index and the absorption most for light polarised perpendicular to its layers. In our tests on four layered semiconductors, that index less the one within the layers was 0.2 to 0.6 too high, so a large birefringence may be half the real one, and a small one many times too small or of the wrong sign. If p, d or f levels of Po form a band edge, spin–orbit coupling mixes them, which can shrink the spread between polarisations.", "The onsets share the error of HSE06's gap. We have no test against measurement on compounds of Po or At, and in our tests on 56 of Tl, Pb or Bi, HSE06 without spin–orbit coupling missed the measured gap by 0.5 eV on average, and was usually too wide.", "Coordinates of k are in the reciprocal axes of the conventional cell.", "The remaining notes are on the crystal's structure and ground state.", "Nearly all the compounds of Po from which the hull is built are copies of like elements' compounds, so a missing competing phase is likelier than usual.", "Without spin–orbit coupling, the gap in r²SCAN+rVV10 of a compound of Pb, Bi or Po can be far wider than the real one, as it is in PbTe and Bi₂Te₃.", "With spin–orbit coupling a gap in r²SCAN+rVV10 is usually too narrow, so it needn't be nearer the real one than the gap without."], "caution": "Some of these results are doubtful; see the notes after them.", "values": {"refractive_index_at_long_wavelengths": 3.49, "electronic_permittivity": 12.2, "refractive_index_at_589_nm": 4.76, "refractive_index_at_589_nm_by_polarisation": {"nearly perpendicular to the bc plane": 3.65, "along b": 4.99, "at 4° from c": 5.45}, "birefringence_at_long_wavelengths": 0.722, "birefringence_at_589_nm": 1.801, "abbe_number": null, "onset_of_direct_absorption_at_1_per_μm_eV": 1.96, "onset_above_band_gap_eV": 0.26, "onset_of_direct_absorption_at_10_per_μm_eV": 2.2, "direct_absorption_at_589_nm_per_μm": 5.3, "efficiency_of_an_ideal_solar_cell_0.5_μm_thick_by_direct_absorption_percent": 22.5}, "structure": {"cell": {"a": 6.201, "b": 3.884, "c": 6.878, "beta": 90.76}, "sites": [["Hf", "1a", 0, 0, 0], ["Po", "1f", 0, 0.5, 0.5], ["Se", "2m", 0.2621, 0, 0.3141], ["Se", "2n", 0.2506, 0.5, 0.8501]], "relaxed_in": "r²SCAN+rVV10", "starting_structure": "a guess, made by putting other elements into another crystal's structure, with its cell estimated from like compounds, by learned potentials and a fit to DFT's volumes"}, "ground_state": {"method": "r²SCAN+rVV10", "program": "dft", "energy_above_hull_meV_per_atom": 0, "magnetic_order": "none"}, "notes_on_the_results": {"notes": ["Spin–orbit coupling takes much of HSE06's gap, so this spectrum, which lacks it, may be far from the real one.", "Every transition is moved up by 0.33 eV, which makes the least direct gap 1.72 eV, as in HSE06. The band gap in HSE06 is 1.70 eV, and without phonons nothing is absorbed between the two.", "The transition across r²SCAN+rVV10's least direct gap, at the zone-boundary point k = (0, 0, 0.5), is allowed: its Kane energy 2|p|²/m is 1.45 eV, as a mean over polarisations.", "Some polarisation reaches 1 per μm at 1.78 eV, and at 2.12 eV all of them do, a spread of 0.34 eV. The first polarisation lies at 33° from c and the last along b, 90° apart.", "Up to 9 eV, the mean ε₂, smoothed by 0.1 eV, has peaks of 21 at 2.8 eV and 6.8 at 6.1 eV.", "Light of 589 nm lies above the direct gap, so the index there is the real part of a complex one, which we haven't tested and which can change fast with the wavelength. The mean index rises by 0.8376 from 656 to 486 nm, for an Abbe number of 4.5, which doesn't count, since the crystal absorbs at or near those wavelengths.", "Sunlight (AM1.5G) offers 22.6 mA/cm² above the band gap of 1.70 eV, of which a film 500 nm thick on a mirror, with no reflection at its front, absorbs 17.6. With only the radiative loss of a perfect absorber with that gap, a film's efficiency would be 22.5%.", "Spin–orbit coupling, which is left out, narrows the least direct gap by 0.74 eV, and may move the onsets by as much. The absorption at 589 nm could then be much stronger. A solar cell's efficiency could be far from this one."]}, "run_times": {"this_property": ["HSE06 single point with band energies (6 atoms, 96 k-points, bands at 6 k-points): 25 s on 16 vCPUs (Intel Xeon).", "r²SCAN+rVV10 single point with independent-particle optics, 2 runs (6 atoms, 96 k-points): 39 s (1 k-point for the optics, 15 empty bands) and 8.2 min (36 empty bands, k·p interpolation between the k-points) on 4 vCPUs (Intel Xeon).", "Together these used 42 vCPU-minutes."]}}